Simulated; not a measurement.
{"formula": "CoNiRh2", "space_group": "P4/mmm", "property": "plasma frequency and Fermi velocity", "method": {"name": "r²SCAN", "program": "The DFT code and BoltzTraP2 26.3.1", "known_error": "In our tests on 28 metals, its plasma frequencies missed the measured ones by 13% in the median and were mostly too high, most of all in the magnets Fe and FeSn, at 1.7 and 2.6 times the measured."}, "notes": ["BoltzTraP2 interpolated the bands from 343 irreducible k-points. The sums over the Fermi surface are at 300 K, without spin–orbit coupling. The plasma frequency is Drude's, unscreened. All electrons are taken to have one mean free path λ, which isn't calculated. Correlations that make electrons heavier are left out.", "These are the figures of the magnetic order that is given, and can change much with that order.", "The remaining notes are on the crystal's structure and ground state.", "r²SCAN puts the magnetic metals Cr, Fe and Co too low in energy beside many of their compounds, so one that has been made can seem unstable, most of all where that element is among its competing phases.", "r²SCAN can give a metal moments that are too large, or that the real one lacks, and can choose the wrong order."], "caution": "The crystal's structure or ground state is in some doubt; see the notes after the results.", "structure": {"cell": {"a": 3.79, "c": 3.507}, "sites": [["Co", "1a", 0, 0, 0], ["Ni", "1c", 0.5, 0.5, 0], ["Rh", "2e", 0, 0.5, 0.5]], "relaxed_in": "r²SCAN", "starting_structure": "a calculated one from the Alexandria database"}, "values": {"plasma_frequency_eV": 6.75, "rms_fermi_velocity_1e5_m_per_s": 5.32, "resistivity_times_mean_free_path_1e-16_ohm_m2": 6.58, "lowest_plasma_frequency_eV": 6.73, "highest_plasma_frequency_eV": 6.79, "resistivity_times_mean_free_path_along_best_axis_1e-16_ohm_m2": 6.45, "resistivity_times_mean_free_path_along_worst_axis_1e-16_ohm_m2": 6.65, "spin_polarisation_of_current_percent": 9}, "ground_state": {"method": "r²SCAN", "program": "dft", "energy_above_hull_meV_per_atom": 16, "magnetic_order": "ferromagnetic"}, "notes_on_the_results": {"notes": ["The plasma frequency is 6.73 eV in the ab plane and 6.79 along c, with a root mean square of 6.75.", "The resistivity times λ is 6.65 × 10⁻¹⁶ Ω m² in the ab plane and 6.45 along c, with a harmonic mean of 6.58.", "The mean plasma frequency is 4.97 eV for the majority spin and 4.56 eV for the minority spin, which add in squares. In these sums the two spins have 0.22 and 0.55 states per eV and atom, with root-mean-square velocities of 7.31 and 4.25 × 10⁵ m/s. With one relaxation time, the current's spin polarisation is 9%, in favour of the majority spin.", "The remaining notes are on the crystal's structure and ground state.", "The ground state leaves out spin–orbit coupling, which is strong on Rh, and can change or remove the moments, and with them the order and any gap."]}, "run_times": {"this_property": ["r²SCAN single point with band energies, 3 runs (4 atoms, 4,312 k-points, spin-polarised): from 8 s (bands at 343 k-points) to 18 s (bands at 320 k-points) on 16 vCPUs, summing to 37 s.", "BoltzTraP2, band interpolation and Boltzmann transport, 2 runs (4 atoms, 15 bands): 44 s (140 irreducible k-points) and 47 s (343 irreducible k-points) on 4 vCPUs (Intel Xeon).", "Together these used 16 vCPU-minutes."]}}